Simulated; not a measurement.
{"formula": "Cs2Cu2Te3", "space_group": "P-1", "property": "spin–orbit splittings at the band edges", "method": {"name": "r²SCAN with spin–orbit coupling", "program": "dft", "known_error": "In our tests on 11 semiconductors with no atom heavier than tellurium, r²SCAN's split-off energies were typically 5% under the measured ones (in Carrier and Wei, arXiv:cond-mat/0403409), while its gaps are usually too narrow, and its spin splittings have had only one test against measurement (Sakano et al., arXiv:1205.3005)."}, "notes": ["The bands, and so the gap, were made self-consistent with spin–orbit coupling, with no atom moved.", "The crystal has an inversion, which with time reversal keeps every level twofold, so no band's spins are split.", "Coordinates of k are in the reciprocal axes of the conventional cell.", "The remaining notes are on the crystal's structure and ground state.", "r²SCAN+rVV10 puts Cu's and Ag's filled d levels too high, so such a compound's gap is typically 0.6 to 1.1 eV too narrow, and can close."], "structure": {"cell": {"a": 4.572, "b": 6.619, "c": 7.748, "alpha": 82.43, "beta": 77.94, "gamma": 81.81}, "sites": [["Cs", "2i", 0.4594, 0.7724, 0.359], ["Cu", "2i", 0.293, 0.6225, 0.9542], ["Te", "1a", 0, 0, 0], ["Te", "2i", 0.152, 0.3291, 0.2179]], "relaxed_in": "r²SCAN+rVV10", "starting_structure": "a calculated one from the Alexandria database"}, "values": {"r²SCAN_gap_without_the_coupling_eV": 0.47, "r²SCAN_gap_with_the_coupling_eV": 0.42, "valence_top_at": "near k = (0.15, 0.43, 0.36)", "conduction_bottom_at": "zone-boundary point k = (0.5, 0.5, 0)", "valence_spin_splitting_meV": 0, "valence_spin_splitting_coefficient_α_eV_Å": 0, "conduction_spin_splitting_meV": 0, "conduction_spin_splitting_coefficient_α_eV_Å": 0}, "ground_state": {"method": "r²SCAN+rVV10", "program": "dft", "energy_above_hull_meV_per_atom": 71, "magnetic_order": "none"}, "notes_on_the_results": {"notes": ["Without the coupling, neither edge is a threefold level that lies clear of the other bands, so no split-off energy is given."]}, "run_times": {"this_property": ["r²SCAN single point, 2 runs (7 atoms): 14 s (45 k-points) and 24 s (192 k-points) on 4 vCPUs (Intel Xeon).", "r²SCAN single point with band energies (7 atoms, 112 k-points, bands at 321 k-points): 15 s on 16 vCPUs (Intel Xeon).", "r²SCAN single point with band energies (7 atoms, 112 k-points, bands at 53 k-points): 36 s on 4 vCPUs (Intel Xeon).", "r²SCAN+SOC single point with band energies (7 atoms, 72 k-points, with a search for the band edges over many further k-points): 30 s on 16 vCPUs (Intel Xeon).", "Together these used 17 vCPU-minutes."]}}